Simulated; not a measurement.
{"formula": "Mn2PdO6", "space_group": "P-31m", "property": "one free layer's structure and bands, and the energy to peel it off the crystal", "method": {"name": "r²SCAN+U+rVV10 (U = 1.7 eV on Mn), with HSE06 for the gap that is marked so", "program": "dft", "known_error": "Layers with moments or a Hubbard U are all but untested against measurement, and in our tests of r²SCAN+rVV10 on others its exfoliation energies lay within the wide scatter of measurements for three crystals and 35% under the one measurement for a fourth, the gaps of 11 monolayers were on average a fifth narrower than tunnelling spectra give on a substrate (which itself narrows them), and the ionisation energies of three dichalcogenides were within 0.15 eV of the usual values on a substrate, so that with the narrow gaps their affinities came out 0.4 to 0.6 eV too large, while wide-gap BN's ionisation energy was 1.5 eV too small. Those tests were all without HSE06."}, "notes": ["The layer's gap and levels depend on the Hubbard U, and on the program: in our tests on three such layers, two programs' gaps differed by 0.03 to 0.5 eV.", "The layer's values leave out spin–orbit coupling.", "The free layer keeps the order of spins that it has within the crystal, and no other was tried.", "The shortest contact between the crystal's layers is O–O.", "The layer was relaxed with about 14 Å of vacuum between its images, keeping its symmetry, and wasn't tested for distortions or unstable vibrations. Its cell is converged to about 0.3% by its stress, with any steps made between relaxations in fixed cells.", "The space group and the ground state are the bulk crystal's, as are the sizes of the errors in the later notes, though their warnings about the method hold for the layer too.", "The remaining notes are on the crystal's structure and ground state.", "In our tests on oxides, the gap in r²SCAN with a U missed measured ones by 0.5 eV on average, and was about as often too wide as too narrow.", "r²SCAN+U+rVV10 can choose the wrong magnetic order, or give one to a crystal that really has none."], "caution": "Some of these results are doubtful; see the notes after them.", "values": {"exfoliation_energy_meV_per_Å2": 21.9, "exfoliation_energy_meV_per_atom": 54, "exfoliation_energy_from_a_better_stacking_meV_per_Å2": 22.6, "layer_band_gap_eV": 2.38, "layer_gap_is_direct": false, "layer_least_direct_gap_eV": 2.58, "layer_valence_top_at": "M", "layer_conduction_bottom_at": "K", "layer_band_gap_hse06_eV": 3.57, "layer_ionisation_energy_eV": 8.68, "layer_electron_affinity_eV": 6.3, "layer_magnetic_order": "antiferromagnetic", "layer_thickness_between_outermost_nuclei_Å": 1.93, "layer_strain_when_freed_percent": -0.2, "layer_spacing_in_the_crystal_Å": 4.37, "shortest_contact_between_layers_Å": 2.9}, "structure": {"free_layer": {"layer_group_in_its_standard_setting": "p-31m", "cell": {"a": 5.043, "b": 5.043, "gamma": 120.0}, "columns": ["element", "x", "y", "height_Å", "moment_within_its_sphere_μB"], "atoms": [["Mn", 0.3333, 0.6667, 0.0, 2.66], ["Mn", 0.6667, 0.3333, 0.0, -2.66], ["Pd", 0.0, 0.0, 0.0, 0.0], ["O", 0.0, 0.6537, -0.965, 0.0], ["O", 0.3463, 0.3463, -0.965, 0.0], ["O", 0.6537, 0.0, -0.965, 0.0], ["O", 0.0, 0.3463, 0.965, 0.0], ["O", 0.3463, 0.0, 0.965, 0.0], ["O", 0.6537, 0.6537, 0.965, 0.0]], "relaxed_in": "r²SCAN+U+rVV10 (U = 1.7 eV on Mn)"}, "bulk_crystal": {"cell": {"a": 5.052, "c": 4.375}, "sites": [["Mn", "2c", "1/3", "2/3", 0], ["Pd", "1a", 0, 0, 0], ["O", "6k", 0.3462, 0, 0.2197]], "relaxed_in": "r²SCAN+U+rVV10 (U = 1.7 eV on Mn)", "starting_structure": "a calculated one from the Alexandria database"}}, "ground_state": {"method": "r²SCAN+U+rVV10", "program": "dft", "energy_above_hull_meV_per_atom": 78, "magnetic_order": "antiferromagnetic"}, "notes_on_the_results": {"notes": ["By an estimate from runs of rigid layers, the crystal would gain 0.7 meV/Å² by sliding its layers to another stacking.", "Where the edges lie is less sure than the gap, since other valleys may come close.", "In HSE06, by the DFT code, at the same positions and without spin–orbit coupling, the layer's gap is 3.57 eV. The crystal's gap in HSE06 is 3.18 eV."]}, "run_times": {"this_property": ["r²SCAN+U+rVV10 single point, 3 runs (spin-polarised): from 13 s (9 atoms, 25 k-points, cell with vacuum) to 21 s (18 atoms, 100 k-points) on 4 vCPUs (AMD EPYC), summing to 48 s.", "r²SCAN+U+rVV10 single point, 4 runs (18 atoms, 100 k-points, spin-polarised): 9 to 17 s each on 16 vCPUs (AMD EPYC), summing to 56 s.", "r²SCAN+U+rVV10 relaxation in a fixed cell, 3 runs (9 atoms, 25 k-points, spin-polarised, cell with vacuum): from 17 s (3 steps) to 27 s (4 steps) on 4 vCPUs (AMD EPYC), summing to 64 s.", "r²SCAN+U+rVV10 single point with band energies, 3 runs (9 atoms, 25 k-points, spin-polarised, cell with vacuum): from 13 s (bands at 38 k-points) to 18 s (bands at 42 k-points) on 16 vCPUs (AMD EPYC), summing to 45 s.", "HSE06 single point with band energies, 2 runs (bands at 2 k-points, spin-polarised): 45 s (18 atoms, 48 k-points) and 59 s (9 atoms, 32 k-points, cell with vacuum) on 16 vCPUs (AMD EPYC).", "Together these used 62 vCPU-minutes."]}}